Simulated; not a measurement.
{"formula": "MnTaO4", "space_group": "P-1", "property": "phonon spectrum", "method": {"name": "harmonic phonons by finite displacements in r²SCAN+U", "program": "The DFT code for the forces and phonopy 4.13 for the interpolation, with our own scripts for the force constants and sums", "known_error": "In our tests of r²SCAN on magnetic insulators, mostly with a U, the highest optical frequency at Γ, without any longitudinal shift, was typically 1% from the measured one and at worst 35% (17 crystals), and the entropy, which lacks the spins' part, up to 22% too low (4)."}, "notes": ["The force constants are from frozen waves at 8 distinct wavevectors, on a superlattice that is at least 9 Å across.", "The LO–TO splitting is from Born charges and ε∞ found by perturbation theory with PBEsol+U, on the crystal as relaxed in PBEsol+U, with a U of 3.9 eV on Mn, so the longitudinal modes and the highest frequency are less sure than the rest.", "The optical frequencies at Γ are without the shift of the longitudinal modes.", "On a superlattice under 10 Å across the displacements may be off by 5% or more, since it has few of the long waves on which they rest.", "The sums over the modes are given whether or not the crystal survives to each temperature, and leave out anharmonicity, thermal expansion and the spins' part.", "An instability between the calculated wavevectors could be missed, as could a weak one to a uniform strain.", "The Debye temperature is that of a Debye spectrum with the same mean frequency, and can lie far from the usual one, which rests on the sound waves.", "The dispersion's lines are in the reciprocal axes of the conventional cell, and run from Γ up to the wave that doubles the primitive cell. A point with * is interpolated, which is least sure for the lowest branches, and can make a real mode imaginary. At ζ = 0 the longitudinal modes have their shift for that direction. On a superlattice under 10 Å across, a low mode with * can be off by half or more, as one was in our test of HfVGe.", "Wavevectors q are in the reciprocal axes of the conventional cell.", "The values leave out spin–orbit coupling.", "The remaining notes are on the crystal's structure and ground state.", "In our tests on oxides, the gap in r²SCAN with a U missed measured ones by 0.5 eV on average, and was about as often too wide as too narrow.", "r²SCAN+U can choose the wrong magnetic order, or give one to a crystal that really has none."], "structure": {"cell": {"a": 4.668, "b": 5.002, "c": 5.707, "alpha": 87.1, "beta": 85.89, "gamma": 88.27}, "sites": [["Mn", "2i", 0.0005, 0.2466, 0.3441], ["Ta", "2i", 0.4879, 0.2529, 0.8309], ["O", "2i", 0.2267, 0.9168, 0.388], ["O", "2i", 0.2323, 0.4354, 0.6327], ["O", "2i", 0.2748, 0.4205, 0.1206], ["O", "2i", 0.2801, 0.933, 0.8966]], "relaxed_in": "r²SCAN+U (U = 1.7 eV on Mn)", "starting_structure": "a calculated one from the Materials Project"}, "values": {"has_imaginary_modes": false, "highest_frequency_cm-1": 827, "optical_frequencies_at_gamma_cm-1": [106, 147, 158, 172, 197, 211, 223, 232, 250, 272, 277, 304, 320, 324, 347, 356, 381, 412, 428, 430, 433, 464, 479, 510, 517, 531, 597, 614, 623, 638, 672, 788, 812], "highest_longitudinal_frequency_at_gamma_cm-1": 827, "frequencies_at_zone_boundary_cm-1": {"q = (0, 0, 1/2)": [71, 72, 106, 121, 128, 170, 183, 192, 218, 236, 246, 251, 291, 297, 308, 310, 324, 346, 390, 398, 400, 418, 419, 444, 454, 494, 519, 527, 572, 608, 627, 643, 672, 710, 803, 813], "q = (0, 1/2, 0)": [78, 83, 123, 132, 137, 140, 189, 200, 220, 221, 249, 250, 255, 270, 284, 314, 320, 350, 363, 371, 391, 415, 431, 458, 493, 505, 512, 531, 535, 577, 608, 654, 725, 740, 803, 814], "q = (1/2, 0, 1/2)": [79, 95, 103, 126, 148, 163, 181, 184, 207, 238, 256, 257, 266, 267, 295, 310, 334, 353, 364, 389, 404, 406, 444, 449, 477, 477, 500, 527, 554, 598, 617, 633, 655, 774, 789, 819], "q = (1/2, 1/2, 0)": [84, 96, 113, 126, 158, 164, 186, 189, 220, 228, 244, 255, 256, 286, 288, 313, 323, 344, 363, 376, 390, 430, 447, 450, 460, 494, 507, 511, 544, 582, 606, 628, 708, 724, 800, 817], "q = (1/2, 1/2, 1/2)": [87, 105, 108, 120, 141, 144, 174, 187, 226, 236, 246, 271, 276, 281, 291, 292, 340, 358, 377, 382, 397, 417, 435, 454, 486, 500, 507, 518, 542, 580, 584, 632, 700, 727, 790, 812], "q = (0, 1/2, 1/2)": [88, 100, 139, 144, 150, 154, 178, 202, 222, 231, 238, 258, 264, 281, 308, 309, 331, 356, 375, 390, 395, 400, 431, 462, 463, 495, 502, 520, 529, 598, 615, 638, 721, 735, 794, 820], "q = (1/2, 0, 0)": [93, 97, 105, 137, 151, 169, 186, 204, 213, 216, 246, 253, 263, 266, 286, 302, 306, 336, 344, 356, 405, 427, 438, 465, 487, 498, 505, 533, 541, 568, 624, 650, 676, 765, 805, 821]}, "dispersion_cm-1": {"(ζ, 0, 0)": {"ζ = 0": [0, 0, 0, 106, 147, 158, 183, 198, 211, 223, 233, 265, 271, 286, 304, 320, 324, 347, 356, 385, 412, 428, 433, 434, 479, 480, 516, 517, 588, 601, 614, 638, 672, 738, 808, 812], "ζ = 1/4*": [56, 63, 97, 113, 142, 168, 181, 196, 215, 219, 237, 259, 269, 284, 297, 305, 325, 334, 345, 369, 408, 427, 442, 448, 482, 499, 506, 527, 546, 593, 617, 659, 664, 752, 807, 817], "ζ = 1/2": [93, 97, 105, 137, 151, 169, 186, 204, 213, 216, 246, 253, 263, 266, 286, 302, 306, 336, 344, 356, 405, 427, 438, 465, 487, 498, 505, 533, 541, 568, 624, 650, 676, 765, 805, 821]}, "(0, ζ, 0)": {"ζ = 0": [0, 0, 0, 106, 147, 158, 178, 211, 215, 223, 233, 269, 271, 278, 304, 324, 324, 347, 372, 394, 412, 428, 433, 445, 479, 503, 510, 517, 564, 604, 614, 638, 672, 766, 790, 812], "ζ = 1/4*": [52, 57, 102, 127, 145, 149, 176, 183, 218, 221, 246, 262, 264, 283, 294, 313, 320, 353, 365, 394, 397, 422, 424, 455, 485, 499, 514, 527, 547, 584, 612, 651, 692, 762, 798, 810], "ζ = 1/2": [78, 83, 123, 132, 137, 140, 189, 200, 220, 221, 249, 250, 255, 270, 284, 314, 320, 350, 363, 371, 391, 415, 431, 458, 493, 505, 512, 531, 535, 577, 608, 654, 725, 740, 803, 814]}, "(0, 0, ζ)": {"ζ = 0": [0, 0, 0, 106, 147, 158, 174, 201, 211, 223, 232, 253, 271, 304, 318, 323, 324, 347, 380, 398, 412, 428, 433, 445, 467, 479, 517, 529, 575, 614, 618, 638, 672, 700, 800, 812], "ζ = 1/4*": [45, 47, 83, 110, 137, 157, 186, 201, 217, 222, 241, 253, 279, 297, 311, 322, 326, 346, 384, 397, 402, 420, 430, 447, 469, 478, 517, 529, 573, 610, 623, 641, 672, 705, 801, 812], "ζ = 1/2": [71, 72, 106, 121, 128, 170, 183, 192, 218, 236, 246, 251, 291, 297, 308, 310, 324, 346, 390, 398, 400, 418, 419, 444, 454, 494, 519, 527, 572, 608, 627, 643, 672, 710, 803, 813]}}, "density_of_states": {"bin_width_cm-1": 50, "percent_of_modes": [0, 5, 8, 8, 9, 10, 8, 8, 8, 8, 7, 4, 5, 2, 3, 3, 4]}, "mean_frequency_cm-1": 382, "mean_frequency_by_element_cm-1": {"Mn": 272, "Ta": 174, "O": 461}, "debye_temperature_of_the_mean_frequency_K": 732, "widest_gap_cm-1": 9, "branch_groups": [{"branches": 34, "range_cm-1": [0, 778], "kinetic_energy_percent": {"O": 65, "Ta": 18, "Mn": 18}}, {"branches": 2, "range_cm-1": [787, 827], "kinetic_energy_percent": {"O": 97}}], "zero_point_energy_meV_per_atom": 71.0, "vibrational_free_energy_meV_per_atom": {"50 K": 71, "100 K": 70, "200 K": 62, "298 K": 47, "600 K": -33, "1000 K": -195}, "vibrational_entropy_J_per_K_mol_atoms": {"50 K": 1.0, "100 K": 3.9, "200 K": 11.1, "298 K": 17.7, "600 K": 32.5, "1000 K": 44.5}, "isochoric_heat_capacity_J_per_K_mol_atoms": {"50 K": 2.2, "100 K": 6.8, "200 K": 14.4, "298 K": 18.5, "600 K": 22.9, "1000 K": 24.2}, "isochoric_specific_heat_at_298_K_J_per_g_K": 0.371, "mean_on_site_force_constant_N_per_m": {"Mn": 295, "Ta": 493, "O": 231}, "rms_displacement_along_one_axis_at_298_K_Å": {"Mn": 0.065, "Ta": 0.059, "O": 0.074}, "rms_displacement_along_one_axis_at_0_K_Å": {"Mn": 0.038, "Ta": 0.027, "O": 0.053}, "rms_displacement_by_axis_at_298_K_Å": {"Mn": {"a": 0.066, "b": 0.06, "c": 0.071}, "Ta": {"a": 0.061, "b": 0.056, "c": 0.06}, "O": {"a": 0.076, "b": 0.071, "c": 0.077}}}, "ground_state": {"method": "r²SCAN+U", "program": "dft", "energy_above_hull_meV_per_atom": 0, "magnetic_order": "antiferromagnetic"}, "notes_on_the_results": {"notes": ["The zone's boundary is listed only where a wave doubles the cell. The softest mode there has 78% of its kinetic energy on Ta and 15% on Mn, and moves the atoms mostly along a. Ta moves furthest.", "The forces are those of its calculated antiferromagnetic order at 0 K."]}, "run_times": {"this_property": ["r²SCAN+U single point, 163 runs (spin-polarised): from 18 s (24 atoms, 96 k-points) to 57 s (48 atoms, 48 k-points) on 16 vCPUs (AMD EPYC), summing to 1.8 h.", "PBEsol+U single point, 5 runs (24 atoms, spin-polarised): from 10 s (3×3×3 k-mesh, light settings) to 39 s (48 k-points) on 4 vCPUs, summing to 1.9 min.", "PBEsol+U search for the lowest filling of the orbitals, 2 runs (24 atoms, 12 k-points, spin-polarised, light settings): 4 to 9 s each on 4 vCPUs.", "PBEsol+U relaxation (24 atoms, 48 k-points, spin-polarised, 6 steps): 30 s on 4 vCPUs (AMD EPYC 9R45).", "PBEsol+U single point with band energies, 3 runs (24 atoms, 180 k-points, spin-polarised): from 47 s (bands at 15 k-points) to 2.4 min (bands at 112 k-points) on 4 vCPUs (Intel Xeon), summing to 5.0 min.", "PBEsol+U DFPT permittivity and Born charges with their ground state (24 atoms, 100 k-points, 8×8×8 k-mesh for the field's response in a reduced basis, spin-polarised): 6.2 min on 32 vCPUs (Intel Xeon).", "phonopy, phonon spectrum and thermal properties from given force constants (12 atoms): 5 s on 4 vCPUs (AMD EPYC).", "phonopy, phonon density of states from given force constants (12 atoms): 3 s on 4 vCPUs (AMD EPYC).", "phonopy, phonon dispersion from given force constants (12 atoms): 1 s on 4 vCPUs (AMD EPYC).", "Together these used 33 vCPU-hours."]}}